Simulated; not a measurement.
{"formula": "BaTl2", "space_group": "P6_3/mmc", "property": "electron–phonon coupling and superconductivity", "method": {"name": "Harmonic phonons and their coupling to the electrons by linear response in r²SCAN, without spin–orbit coupling, and then the isotropic Eliashberg equations, with an assumed μ* of 0.13, the conventional value (arXiv:cond-mat/9604124), which we take at the phonons' root mean square energy", "program": "dft", "known_error": "In our tests on 39 superconductors it gave 0.3 to 5.5 times the measured transition temperature, and typically 1.3 times, on 20 its λ was typically 1.5 times the value inferred from experiment, and a few metals that hardly superconduct, or don't, got transitions of up to 12 K."}, "notes": ["The mesh of phonons stands for a supercell 16 Å wide. The electrons' smearing of 0.4 eV, with which the phonons were calculated, can hide a weak charge-density wave. For the sums over the Fermi surface, the phonons and their coupling were interpolated onto a much denser mesh.", "Spin–orbit coupling is left out, which may matter with Tl.", "A transition temperature of zero means that none was found down to 0.1 K."], "caution": "Some of these results are doubtful; see the notes after them.", "structure": {"cell": {"a": 5.288, "c": 8.579}, "sites": [["Ba", "2b", 0, 0, 0.25], ["Tl", "4f", "1/3", "2/3", 0.0463]], "relaxed_in": "r²SCAN", "starting_structure": "a calculated one from the Materials Project"}, "values": {"electron_phonon_coupling_lambda": 0.1, "lambda_by_the_element_that_moves": {"Ba": 0.03, "Tl": 0.07}, "three_lowest_branches_share_of_lambda_percent": 15, "most_strongly_coupled_share_of_the_zone_that_gives_half_of_lambda_percent": 8, "superconducting_temperature_K": 0.0, "superconducting_temperature_at_other_mu_star_K": {"0.10": 0, "0.16": 0}, "superconducting_temperature_anisotropic_K": 0.0, "sommerfeld_coefficient_with_phonon_enhancement_mJ_per_K2_per_mol_of_formula_units": 0.77, "states_of_both_spins_at_fermi_level_per_eV_per_atom": 0.1, "plasma_energy_eV": 1.8, "root_mean_square_fermi_speed_1e6_m_per_s": 0.64, "coupling_weighted_logarithmic_mean_phonon_energy_meV": 6.9, "coupling_weighted_root_mean_square_phonon_energy_meV": 8.1, "lambda_times_mean_square_phonon_energy_meV2": 6.8, "phonon_energy_below_which_half_of_lambda_lies_meV": 8.0, "highest_phonon_energy_meV": 14}, "ground_state": {"method": "r²SCAN", "program": "dft", "energy_above_hull_meV_per_atom": 0, "magnetic_order": "none"}, "notes_on_the_results": {"notes": ["The density of states is averaged over much less than 0.1 eV, and a mean over that range differs from it.", "With an eighth of the points on the mesh for the Fermi surface, λ comes out 2% higher. The density of states on the mesh for the Fermi surface is 4% above the converged one, so λ is probably about as much too high. The figure that is given for the states at the Fermi level is the converged one, and not the mesh's. The phonons' own mesh wasn't refined. At q = (0.5, 0, 0) and q = (0.5, 0, 0.5) in the reciprocal axes of the cell that is given, where a distortion would double the primitive cell, the phonons are merely interpolated, so an instability there could be missed.", "The remaining notes are on the crystal's structure and ground state.", "Spin–orbit coupling takes the ground state's density of states at the Fermi level from 0.12 to 0.09 per eV per atom."]}, "run_times": {"this_property": ["r²SCAN single point, 2 runs (6 atoms): 5 s (75 k-points) and 19 s (600 k-points) on 4 vCPUs (Intel Xeon).", "r²SCAN relaxation (6 atoms, 245 k-points, 3 steps): 19 s on 4 vCPUs (Intel Xeon).", "r²SCAN DFPT electron–phonon coupling with its ground state, Boltzmann resistivity and Eliashberg equations (6 atoms, 144 k-points, 18-point q-mesh, 3,888-point fine k- and q-mesh): 28 min on 16 vCPUs (Intel Xeon).", "Together these used 7.4 vCPU-hours."]}}